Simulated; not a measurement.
{"formula": "SrZrTeO6", "space_group": "P312", "property": "band gap", "method": {"name": "HSE06, without phonons or spin–orbit coupling, but for the values that name the coupling", "program": "dft", "known_error": "In our tests on crystals other than halides to which it gave 4 to 6 eV, HSE06 missed 14 measured band gaps by 0.4 eV on average, nearly always too narrow, and 28 edges of absorption by as much, either way."}, "notes": ["The change that spin–orbit coupling makes to the gap is from HSE06 made self-consistent with it."], "structure": {"cell": {"a": 5.414, "c": 5.272}, "sites": [["Sr", "1a", 0, 0, 0], ["Zr", "1d", "1/3", "2/3", 0.5], ["Te", "1f", "2/3", "1/3", 0.5], ["O", "6l", 0.3885, 0.0238, 0.7062]], "relaxed_in": "r²SCAN", "starting_structure": "a calculated one, made by putting other elements into a structure from the Materials Project or the Crystallography Open Database and relaxing it with the learned potential PET-OMat"}, "values": {"band_gap_eV": 4.54, "gap_type": "indirect", "valence_top_at": "M", "conduction_bottom_at": "Γ", "least_direct_gap_eV": 4.62, "least_direct_gap_at": "Γ", "band_gap_with_spin_orbit_eV": 4.55, "least_direct_gap_with_spin_orbit_eV": 4.62}, "ground_state": {"method": "r²SCAN", "program": "dft", "energy_above_hull_meV_per_atom": 25, "band_gap_eV": 3.43, "band_gap_with_spin_orbit_eV": 3.43, "magnetic_order": "none"}, "run_times": {"this_property": ["HSE06 single point with band energies, 2 runs (9 atoms, bands at 1 k-point): 9 s (36 k-points) and 11 s (4×4×4 k-mesh) on 16 vCPUs (AMD EPYC).", "HSE06+SOC single point with band energies (9 atoms, 36 k-points, bands at 1 k-point): 46 s on 16 vCPUs (AMD EPYC).", "Together these used 18 vCPU-minutes."]}}